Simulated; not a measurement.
{"title": "Dissociative adsorption, on bare cubic TaN(100), distorted: ZrCl₄ dissociates at its bond to Cl", "sort": "dissociative adsorption", "process": "Steps of this sort occur in chemical vapour and atomic layer deposition. These molecules and this surface are one of many combinations that were calculated for comparison, and need not be a working process.", "equation": "ZrCl₄ → ZrCl₃* + Cl*", "notation": "A star marks what is bound to the surface.", "surface": "bare cubic TaN(100), distorted", "molecules": ["ZrCl₄, zirconium tetrachloride"], "series": [{"series": "on several surfaces: ZrCl₄ dissociates at its bond to Cl", "what_changes": "the surface", "here": "bare cubic TaN(100), distorted"}, {"series": "on bare cubic TaN(100), distorted: MCl₄ dissociates at its bond to Cl", "what_changes": "the central atom M", "here": "Zr"}, {"series": "on bare cubic TaN(100), distorted: ZrL₄ dissociates at its bond to L", "what_changes": "the ligand L", "here": "Cl"}], "method": {"slab": "The slab was cut from the bulk crystal, with 3 atomic layers. The lowest is held at the bulk's places. The best arrangements from annealing with the learned potential PET-MAD-S were at most 0.01 eV lower in DFT. The cell has r²SCAN+rVV10's own lattice constants. Real cubic TaN has vacancies. This perfect, thin slab distorts, which lifts one top N in four and lowers the energy by about 0.17 eV for each top Ta. That pattern is this cell's, not a measured one, and an adsorbate can change it. For this record DFT relaxed all but the 32 held atoms of the slab's 96 (Ta₄₈N₄₈), in a periodic cell of 12.41 by 12.41 Å at 90° (1.54 nm²) that is 22.5 Å high.", "dft": "Plane-wave PAW DFT in our DFT code, with a cutoff of 510 eV (around which the plane waves fade out), a 3×3 mesh of k-points centred on Γ, Gaussian smearing of 0.2 eV and a dipole correction. Each gas is one molecule in a box, at the same cutoff. Structures were converged on r²SCAN+rVV10's own forces, to 0.03 eV/Å unless a doubt says otherwise, by our optimiser, in which a learned potential only chooses the next point. Each energy is then a single point with a search for lower electronic states, magnetic ones included. The values in rev-vdW-DF2 and RPBE are such single points on r²SCAN+rVV10's structures, and not those methods' own minima or saddles. RPBE has no dispersion term, so can put a state that dispersion binds, as it does a large adsorbed molecule, far too high.", "search": "Paths were searched with the potential PET-MAD (PET-MAD-S 1.6, learned from r²SCAN without spin), with D3(BJ) added. From 18 choices of reacting atoms it relaxed 313 poses with the bonds half made, tried to climb from 48 of them to saddles, and drove the bonds from 30 other starts, and found 39 paths, repeats included. The choices were of these sorts: with the molecule's Zr brought to an N atom bonded to five Ta, and its Cl to a Ta atom bonded to five N; over one Ta atom; with the molecule's Zr brought to a Ta atom bonded to five N, and its Cl to a Ta atom bonded to five N; with only the ligand brought to a Ta atom bonded to five N. A second learned potential made 169 further searches for saddles and relaxed 200 poses of the adsorbed gas. 7 of the lowest paths were then tried in DFT. A path, or another reaction altogether, may exist.", "zero_point_terms": "They are harmonic, from the vibrations of 11 atoms at and around the reacting bonds, with all the others held. Each is for r²SCAN+rVV10's own states, and needn't suit a method whose value is between others.", "warnings": "The optimiser's points go through the program's interface for dynamics, which can warn of a trajectory's energy whenever the search jumps to an unrelated structure. A real change of electronic state at a given structure shows against its single point, and is then listed as a doubt."}, "known_errors": ["This sort of step missed our check against measurements. Against 10 barriers from the gas to the dissociation of H₂, CH₄ and NH₃ on elemental metals, derived from experiments, r²SCAN+rVV10 was off by 0.34 eV on average (55% of their mean size), and too low in 9. Of 24 differences over 0.3 eV between those cases, r²SCAN+rVV10 had the right sign in 24, and was off by 0.26 eV (35%) on average. Most of the references are for a rigid face, where ours relaxes. That of H₂ on Ru is on the way in from the gas, where ours is a later saddle. No precursor was checked.", "In 97 random steps of this kind, searched with one potential, a second search with twice the tries found a path more than 0.1 eV lower, or one with no barrier, in 16, where barriers averaged 0.9 eV. Three slower ones hadn't ended, and neither search can find a mechanism that wasn't among its routes.", "On our structures, mostly of non-metals, VASP's single points repeated 133 of r²SCAN+rVV10's barriers to 0.008 eV on average (1% of their mean size), and 159 reaction energies to 0.012 eV (1%). A finer k-mesh moved such values by under 0.01 eV on average (under 1%), and by 0.17 eV at most.", "This face's energies depend on the slab's thickness. Molecules and reactions weren't tested so. ", "Energies are electronic ones, extrapolated to no smearing, with no zero-point, thermal or entropy terms and no spin–orbit coupling. They hold for this slab and coverage, and the slab's size wasn't varied for this case."], "doubts": ["Some of these results are doubtful; see the notes after them."], "reacting_bonds": {"where_the_product's_search_began": "over one Ta atom", "bonds_to_break": ["Zr97–Cl98"], "pairs_that_the_search_drew_together": ["Zr97–Ta74", "Cl98–Ta74"]}, "outcome": "No path for this step was found, so the barrier is unknown. One search ended thus: “The search hadn't ended after 118 DFT calculations.” The product is the lowest that a separate search with the potential found, relaxed by DFT.", "values": [{"quantity": "barrier", "definition": "No path was found.", "eV": null}, {"quantity": "adsorption energy", "definition": "The energy of the adsorbed complex less that of the reactants apart. It's negative where the gas binds, before it reacts. Only places near the reacting sites were searched.", "eV": {"r²SCAN+rVV10": -4.63, "rev-vdW-DF2": -4.03, "RPBE": -1.95}, "agreement": "The slab's 2 methods with dispersion agree on the sign, and span 0.60 eV, or 13% of r²SCAN+rVV10's value. RPBE, without dispersion, has the same sign as r²SCAN+rVV10.", "zero_point_term_to_add_eV": {"r²SCAN+rVV10": 0.05}}, {"quantity": "reaction energy", "definition": "The energy of the surface after the step less that of the reactants apart. It's negative where the step releases energy.", "eV": {"r²SCAN+rVV10": -3.7, "rev-vdW-DF2": -3.06, "RPBE": -1.16}, "agreement": "The slab's 2 methods with dispersion agree on the sign, and span 0.64 eV, or 17% of r²SCAN+rVV10's value. RPBE, without dispersion, has the same sign as r²SCAN+rVV10.", "zero_point_term_to_add_eV": {"r²SCAN+rVV10": 0.06}}], "notes": ["In rev-vdW-DF2 the atoms' moments differ much from r²SCAN+rVV10's in the surface before the step, the adsorbed complex and the surface after the step.", "In RPBE the atoms' moments differ much from r²SCAN+rVV10's in the surface before the step, the adsorbed complex and the surface after the step."], "states": {"about": "All of these are r²SCAN+rVV10's, unless a key names another method. An atom's number is its place in the cell, and a bonded neighbour is any atom within about 1.3 times the sum of the covalent radii, which at a saddle can be a mere contact. Energies count from the surface before the step, with any arriving gas far away. Atoms' moments are Hirshfeld's. Where a molecule has no bound empty level, its LUMO is a state of its box. A d band's centre is taken from 10 eV below the Fermi level to 5 eV above. The dipole is the whole cell's, and is positive where its positive end is on top.", "in_order": [{"state": "the surface before the step", "is": "a minimum", "bonded_neighbours_Å": {"Ta74": "N58 2.12, N90 2.15, N89 2.19, N86 2.20, N85 2.38"}, "bader_charges_e": {"Ta74": 1.82}, "moments_muB": {"cell": 0.12, "Ta74": -0.01}, "work_function_eV": 3.34, "d_band_centres_from_the_fermi_level_eV": {"Ta74": -0.02}, "dipole_e_Å": 0.33}, {"state": "the arriving gas", "is": "a molecule of ZrCl₄", "lengths_Å": {"Zr97–Cl98": 2.32}, "bonded_neighbours_Å": {"Zr97": "Cl98 2.32, Cl99 2.32, Cl101 2.32, Cl100 2.32", "Cl98": "Zr97 2.32"}, "bader_charges_e": {"Zr97": 2.35, "Cl98": -0.59}, "homo_lumo_gap_eV": {"r²SCAN+rVV10": 5.3}}, {"state": "the adsorbed complex", "is": "a minimum off the path, the lowest that was found with the gas whole, which may lie at another site", "energy_eV": -4.63, "lengths_Å": {"Zr97–Cl98": 2.56, "Zr97–Ta80": 2.9, "Zr97–Ta79": 2.9}, "bonded_neighbours_Å": {"Ta79": "N91 2.22, N63 2.25, N94 2.26, N95 2.26, N90 2.32, Cl99 2.50", "Ta80": "N91 2.22, N64 2.25, N96 2.26, N95 2.26, N92 2.32, Cl100 2.51", "Zr97": "N95 2.17, Cl100 2.51, Cl99 2.51, Cl98 2.56, Cl101 2.56", "Cl98": "Ta68 2.54, Zr97 2.56"}, "bader_charges_e": {"Ta79": 1.81, "Ta80": 1.81, "Zr97": 1.83, "Cl98": -0.7, "sum over the atoms from the gas": -0.94}, "moments_muB": {"cell": 0.11, "Ta79": 0.01, "Ta80": 0.0, "Zr97": 0.0, "Cl98": 0.0}, "work_function_eV": 3.68, "dipole_e_Å": 0.0, "other_bonds_since_the_reactants": "Ta67–Cl101, Ta68–Cl98, Ta79–Cl99, Ta80–Cl100 and N95–Zr97 formed, and Ta34–N93 parted"}, {"state": "the surface after the step", "is": "a minimum", "energy_eV": -3.7, "lengths_Å": {"Zr97–Cl98": 4.63, "Zr97–Ta74": 2.83, "Cl98–Ta74": 3.86}, "bonded_neighbours_Å": {"Ta74": "N86 2.22, N89 2.25, N90 2.28, N85 2.30, N58 2.39", "Zr97": "N90 2.10, Cl99 2.49, Cl100 2.52, Cl101 2.66", "Cl98": "Ta70 2.40"}, "bader_charges_e": {"Ta74": 1.39, "Zr97": 1.72, "Cl98": -0.68, "sum over the atoms from the gas": -1.06}, "moments_muB": {"cell": 0.09, "Ta74": -0.01, "Zr97": -0.01, "Cl98": 0.0}, "work_function_eV": 3.8, "dipole_e_Å": -0.08, "other_bonds_since_the_reactants": "Ta70–Cl98, Ta75–Cl99, Ta78–Cl100, Ta79–Cl101 and N90–Zr97 formed"}]}, "structures": {"about": "Positions in Å of the reacting groups and the atoms that hold them, with the vacuum along +z. The slab is periodic in its plane, so two bonded atoms may be printed a cell apart. The minima and saddles are r²SCAN+rVV10's.", "the surface before the step": "N58 10.85 7.58 8.15; Ta70 7.63 7.64 10.24; Ta74 10.99 7.87 10.24; Ta75 10.99 10.74 10.24; Ta78 13.84 7.84 10.22; Ta79 13.84 10.78 10.22; N85 9.30 6.20 10.35; N86 9.32 9.31 10.35; N89 12.38 6.20 10.54; N90 12.44 9.31 10.92", "the surface after the step": "N58 10.85 7.59 8.03; Ta70 7.68 7.68 10.40; Ta74 10.88 7.89 10.40; Ta75 10.85 10.78 10.39; Ta78 13.96 7.58 10.27; Ta79 14.03 11.01 10.26; N85 9.33 6.19 10.33; N86 9.20 9.33 10.31; N89 12.33 6.17 10.49; N90 12.63 9.36 10.49; Zr97 12.23 9.18 12.53; Cl98 7.85 7.70 12.79; Cl99 10.51 10.93 12.90; Cl100 14.02 7.42 12.85; Cl101 14.13 11.02 12.78"}, "notes_on_the_results": {"doubts": ["By the adsorbed complex, Ta34–N93 parted too. The equation doesn't show that, and the energies include it.", "The program warned of the electronic state or energy of the adsorbed complex (changed order, unconfirmed state).", "The program warned of the electronic state or energy of the surface after the step (changed order, unconfirmed state)."]}, "run_times": ["search for the step's paths with the learned potential PET-MAD and D3(BJ), 2 runs (101 atoms): 2,564 to 3,758 s each on 16 vCPUs (AMD EPYC).", "first guesses at the step's saddles with the learned potential PET-MAD and D3(BJ), 2 runs (101 atoms): 288 to 345 s each on 16 vCPUs (AMD EPYC).", "searches for saddles and their ends with a learned potential, and not DFT, 6 runs (101 atoms): 24 to 236 s each on one shared H100.", "turning groups about their bonds, with no energies, 2 runs: 3 s each on 4 vCPUs (AMD EPYC, Intel Xeon).", "relaxations with a learned potential, and not DFT, 3 runs (101 atoms): 58 to 95 s each on one shared H100.", "checks of the proposed structures with the learned potential PET-MAD and D3(BJ), 3 runs (101 atoms): 28 to 192 s each on 8 vCPUs (AMD EPYC, Intel Xeon).", "r²SCAN+rVV10 relaxation in our DFT code, with the learned potential PET-MAD choosing the steps (96 atoms): 618 s on 16 vCPUs (AMD EPYC).", "a run of our DFT code that needed more memory (96 atoms): 10,564 s on 16 vCPUs (AMD EPYC).", "r²SCAN+rVV10 single point in our DFT code, with a search for lower electronic states, 8 runs (96 to 101 atoms): 2,241 to 5,303 s each on 32 vCPUs (AMD EPYC, Intel Xeon).", "r²SCAN+rVV10 relaxation of a molecule in our DFT code, with the learned potential PET-MAD choosing the steps (5 atoms): 17 s on 8 vCPUs (AMD EPYC).", "r²SCAN+rVV10 single point of a molecule in our DFT code, with a search for lower electronic states (5 atoms): 22 s on 8 vCPUs (AMD EPYC).", "r²SCAN+rVV10 search for saddles and their ends in our DFT code, with the learned potential PET-MAD choosing the steps, 2 runs (101 atoms): 54,055 to 57,028 s each on 32 vCPUs (AMD EPYC, Intel Xeon 6975P-C).", "r²SCAN+rVV10 relaxation in our DFT code, with the learned potential PET-MAD choosing the steps, 7 runs (101 atoms): 4,059 to 9,853 s each on 32 vCPUs (AMD EPYC, Intel Xeon).", "search for the lowest product with the learned potential PET-MAD and D3(BJ) (101 atoms): 398 s on 16 vCPUs (AMD EPYC).", "rev-vdW-DF2 single point of a molecule in our DFT code, with a search for lower electronic states (5 atoms): 25 s on 8 vCPUs (AMD EPYC).", "RPBE single point of a molecule in our DFT code, with a search for lower electronic states (5 atoms): 14 s on 8 vCPUs (AMD EPYC).", "rev-vdW-DF2 single point in our DFT code, with a search for lower electronic states, 4 runs (96 to 101 atoms): 356 to 685 s each on 32 vCPUs (AMD EPYC, AMD EPYC 9755, Intel Xeon).", "RPBE single point in our DFT code, with a search for lower electronic states, 4 runs (96 to 101 atoms): 631 to 1,225 s each on 32 vCPUs (AMD EPYC, AMD EPYC 9755, Intel Xeon 6975P-C).", "r²SCAN+rVV10 force constants by finite differences in our DFT code, 3 runs (101 atoms): 6,430 to 11,938 s each on 32 vCPUs (AMD EPYC, Intel Xeon).", "r²SCAN+rVV10 force constants by finite differences in our DFT code (5 atoms): 104 s on 8 vCPUs (AMD EPYC).", "r²SCAN+rVV10 force constants by finite differences in our DFT code (96 atoms): 2,575 s on 16 vCPUs (Intel Xeon)."]}